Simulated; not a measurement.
{"material": "amorphous Hf₈₁Si₁₉ oxynitride with 36% N", "family": "amorphous high-κ oxides", "design": {"base": "Hf", "second": "Si", "second_percent": 19, "third": null, "third_percent": 0, "fourth": null, "fourth_percent": 0, "nitrogen": 36}, "nominal_atomic_percent": {"Hf": 30.06, "N": 22.64, "O": 40.25, "Si": 7.05}, "method": "The learned potential PET-MAD-S 1.6 cooled 6 melts of about 97 atoms (starting temperature 4200 to 4500 K) at 93 to 99 K/ps, with its pressure corrected to DFT's, to 45% of their starting temperature, and then to 300 K in a few ps. r²SCAN+rVV10 then relaxed each glass's atoms and volume at 0 K. Springs kept the hot anions from pairing. So fast a quench leaves more disorder than a real glass has, and the composition may really crystallise or unmix. VASP then calculated the cells in r²SCAN+rVV10 at one k-point, without spin. A cell counts as relaxed if no force is over 0.15 eV/Å. A learned potential proposes how the ions follow a strain or a field, and directions in which it slides are pinned. That can leave one cell's modulus a fifth too high. The moduli are Voigt's averages, an upper bound. Neighbours are counted within 1.32 times the cation's usual distance to its three nearest anions, and their means are over the cations. The mean bond length averages each kind of bond's median. The formation energy is from the elements' crystals and molecules, whose runs had their own cutoff and k-meshes, with no correction. The electrons' responses are plain r²SCAN's. The spectrum is of independent electrons on a finer mesh, with the empty bands raised by HSE06's shift. Tauc's line is fitted where α is 30,000 to 200,000 per cm, and no gap is given where it ends well below the cells' lowest transitions. The index is at 633 nm, from ε∞ in a finite field, with that spectrum's dispersion.", "check_against_measurements": {"summary": "Against measurements on dense films and bulk glasses of oxides and oxynitrides, this method's mean error, and its root-mean-square error in a change, were: density 1% low and 5% (45 cases); Young's modulus 18% low and 21% (29 cases); index 1% high and 3% (34 cases); dielectric constant κ 3% low and 37% (76 cases); Tauc gap 13% low and 23% (31 cases, and 1 with no value). Over amorphous materials of all sorts, they were 1% high and 2% for 50 bond lengths, and 1% high and 13% for 53 coordination numbers. No formation energy or thermal conductivity was compared.", "properties": {"density": {"bar": "met", "least_change_taken_as_resolved": "12%"}, "Young's modulus": {"bar": "missed, with an error in a change of 21% (23% among films), against a bar of 11% and 64% for predicting no change", "least_change_taken_as_resolved": "26%"}, "refractive index": {"bar": "missed, with an error in a change of 4.1% among films, against a bar of 3.5% and 19% for predicting no change", "least_change_taken_as_resolved": "7%"}, "dielectric constant κ": {"bar": "missed, with an error in a change of 37% (45% among films), against a bar of 15% and 90% for predicting no change", "least_change_taken_as_resolved": "57%"}, "Tauc gap": {"bar": "missed, with an error in a change of 23%, against a bar of 9% and 39% for predicting no change", "least_change_taken_as_resolved": "26%"}, "mean bond length": {"bar": "missed, with an error in a change of 2.7% among films, against a bar of 2% and 22% for predicting no change", "least_change_taken_as_resolved": "4%"}, "mean coordination number": {"bar": "missed, with an error in a change of 13% (15% among films), against a bar of 10% and 69% for predicting no change", "least_change_taken_as_resolved": "17%"}}}, "density_g_per_cm3": {"mean": 8.6, "standard_error": 0.114, "cells": 6}, "youngs_modulus_gpa": {"mean": 155.753, "standard_error": 10.611, "cells": 6}, "refractive_index": {"mean": 2.242, "standard_error": 0.022, "cells": 4}, "static_dielectric_constant": {"mean": 18.744, "standard_error": 0.965, "cells": 4}, "tauc_gap_ev": {"mean": 3.692, "standard_error": 0.104, "cells": 4}, "mean_coordination": {"mean": 5.662, "standard_error": 0.037, "cells": 6}, "mean_bond_length_angstrom": {"mean": 2.069, "standard_error": 0.002, "cells": 6}, "formation_energy_ev_per_atom": {"mean": -2.811, "standard_error": 0.011, "cells": 6}, "reuss_lower_bound_on_youngs_modulus_gpa": 141.996, "neighbours": {"Hf": {"N": {"number": 2.297, "median_distance_angstrom": 2.146}, "O": {"number": 3.743, "median_distance_angstrom": 2.118}}, "N": {"Hf": {"number": 3.045, "median_distance_angstrom": 2.146}, "Si": {"number": 0.629, "median_distance_angstrom": 1.714}}, "O": {"Hf": {"number": 2.799, "median_distance_angstrom": 2.118}, "Si": {"number": 0.355, "median_distance_angstrom": 1.662}}, "Si": {"N": {"number": 2.024, "median_distance_angstrom": 1.714}, "O": {"number": 2.024, "median_distance_angstrom": 1.662}}}, "spectrum": {"note": "Near and below the gap it includes the defect states that so fast a quench leaves.", "photon_energy_ev": [2.7, 3.2, 3.7, 4.2, 4.7, 5.2, 5.7, 6.2, 6.7], "epsilon_2": [0.0, 0.0, 0.057, 0.365, 1.171, 2.212, 3.215, 4.06, 4.622]}, "notes_on_the_results": {"remarks": ["HSE06's highest filled and lowest empty levels at Γ, which may be a defect's, lie 3.92, 3.63, 3.92, 3.46 eV apart in the cells. It puts the six levels on each side of the gap 0.86 eV further apart, on average, than r²SCAN does.", "Tauc's line is fitted to the cells' mean r²SCAN spectrum of independent electrons, raised by that much, where α is 30,000 to 200,000 cm⁻¹. α first reaches 10,000 cm⁻¹ at 3.85 eV and 100,000 cm⁻¹ at 4.70 eV.", "The cells' own indices are 2.286, 2.268, 2.189, 2.224, and those cells' mean density is 8.578 g/cm³."]}, "run_times": ["melt and quench on the learned potential PET-MAD-S 1.6 (with VASP's single points, to correct its pressure), 6 runs (97 atoms): 3,283 to 7,360 s each on 4 vCPUs (AMD EPYC, Intel Xeon).", "r²SCAN+rVV10 relaxation in VASP, 6 runs (97 atoms): 333 to 913 s each on 16 vCPUs (AMD EPYC, Intel Xeon).", "r²SCAN response to a field in VASP, 4 runs (97 atoms): 1,292 to 2,498 s each on 16 vCPUs (AMD EPYC, Intel Xeon).", "r²SCAN+rVV10 force constants in VASP, 4 runs (97 atoms): 396 to 633 s each on 16 vCPUs (AMD EPYC).", "r²SCAN+rVV10 elastic constants in VASP, 6 runs (97 atoms): 822 to 1,423 s each on 16 vCPUs (AMD EPYC).", "HSE06 levels in VASP, 4 runs (97 atoms): 200 to 269 s each on 16 vCPUs (AMD EPYC).", "r²SCAN optical spectrum in VASP, 4 runs (97 atoms): 669 to 1,073 s each on 16 vCPUs (AMD EPYC, Intel Xeon)."]}